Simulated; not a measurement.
{"property": "adsorption energy", "adsorbate": "Co(CO)3(NO)", "adsorbate_name": "tricarbonyl(nitrosyl)cobalt", "adsorbate_formula": "C3CoNO4", "surface": "bare W(110)", "series": ["Adsorption of compounds of Co on bare W(110), changing the ligands", "Adsorption of Co(CO)3(NO) on the close-packed faces of bare metals, changing the metal", "Adsorption of Co(CO)3(NO) on the metals, nitrides and oxides that meet in selective deposition, changing the surface"], "definition": "The energy of the slab with one adsorbate, less those of the relaxed clean slab and the free adsorbate, so that a negative one means binding. It has no zero-point, thermal or spin–orbit term.", "method": "Plane-wave PAW DFT, with a dipole correction and Gaussian smearing of 0.2 eV, extrapolated to none. r²SCAN+rVV10 relaxed the slabs at a cutoff of 570 eV with a Γ-centred 3×3 mesh. rev-vdW-DF2 and vdW-DF2 each relaxed the lowest structure and its references again, with no search of its own (so a looser form may be lower in it) and with the slab scaled to its own lattice, at 510 eV (570 for vdW-DF2). The free adsorbate is in a box, at Γ with 0.01 eV of smearing, relaxed from a conformer that the learned potential OrbMol chose. The DFT code's cutoffs are the middle of a smooth edge, and its single points have its search for lower electronic states. The slab's runs have no spin, and that with the adsorbate was tested for a magnetic state.", "slab": "The slab was cut from the bulk crystal, with 4 atomic layers. The lowest 2 are held at the bulk's places. Its cell has 64 W, and one adsorbate on one side, which is 0.88 per nm².", "search": "The learned potential PET-MAD with D3 and another learned potential proposed poses from 240 starts and 48 further moves. DFT took a few steps in 10 trials, and went on to relax 4. The search was for the whole molecule, and didn't look for its reactions, whose products may lie much lower. Starts were put in contact, so a barrier may lie between the gas and a structure here.", "known_errors": "Against 16 measured energies of NH₃ and small organic molecules on Cu, Ag, Au and Pt, r²SCAN+rVV10 failed our check. It missed them by 0.22 eV on average (31% of their mean), always binding too strongly, and changes between like cases by 0.22 eV (42%). The other methods' errors in the energies were 11% in rev-vdW-DF2, 34% in vdW-DF2 and 55% in RPBE (4 cases). None of those adsorbates had Co. Against the RPA on its own structures, on Cu, Ru, Mo and TiN, r²SCAN+rVV10 bound molecules more strongly by 0.42 eV on average (44%, in 38 cases), and atoms and radicals by 0.45 eV (12%, in 17). rev-vdW-DF2 did so by 21% and 13%. In 70 random cases, two searches that were at least as thorough as this one differed by over 0.05 eV in five (by up to 1.2 eV, or about 50%), and in a sixth only one of them found a minimum with the molecule whole. So a lower structure is missed in a few per cent or more. In 25 cases, 1.3 to 2 times the area moved the energy by 0.02 eV on average (1%), and 0.19 at most. On ten metallic faces two more held layers moved CO's and O's energies by 0.06 eV on average (2%), and by 0.13 at most.", "adsorption_energy_eV": {"r²SCAN+rVV10": -6.14, "rev-vdW-DF2": null, "vdW-DF2": null}, "why_null": {"rev-vdW-DF2": "It didn't keep this form in that functional. It is split into C3CoNO3 (bonded to the surface's W) and O (bonded to the surface's W). Within the adsorbate 1 N–O bond opened.", "vdW-DF2": "It didn't keep this form in that functional. It is split into C3CoNO3 (bonded to the surface's W) and O (bonded to the surface's W). Within the adsorbate 1 N–O bond opened."}, "log10_of_the_desorption_rate_per_s": {"about": "Only an estimate, which takes the binding energy for the barrier. Its prefactor of 1e16 per second is assumed, and could be off by two or three powers of ten. Each 0.1 eV of error in the energy is about another, and r²SCAN+rVV10 mostly binds too strongly, so the true rate is probably higher. A reaction may come first.", "150 °C": {"r²SCAN+rVV10": -57}, "300 °C": {"r²SCAN+rVV10": -38}}, "in_r²SCAN+rVV10": {"geometry": {"about": "A bond here is a distance within 0.4 Å of the sum of two covalent radii, or 0.3 Å with H.", "binding": "Its Co is bonded to 2 W of the surface; its N is bonded to 3 W of the surface; 1 of its O is bonded to 2 W of the surface; 2 of its C are each bonded to 3 W of the surface; 2 of its O are each bonded to 1 W of the surface.", "bonds_to_the_surface": {"adsorbate Co (which had bonds to 3 C and 1 N) to surface W": {"ang": [2.56, 2.67], "bond_index_ICOBI": [0.25, 0.18]}, "adsorbate N (which had bonds to 1 Co and 1 O) to surface W": {"ang": [2.02, 2.21, 2.28], "bond_index_ICOBI": [0.66, 0.42, 0.25]}, "adsorbate O (which had bonds to 1 N) to surface W": {"ang": [2.07, 2.24], "bond_index_ICOBI": [0.44, 0.35]}, "adsorbate C (which had bonds to 1 Co and 1 O) to surface W": {"ang": [2.17, 2.21, 2.22, 2.3, 2.51, 2.72], "bond_index_ICOBI": [0.56, 0.56, 0.35, 0.27, 0.27, 0.18]}, "adsorbate O (which had bonds to 1 C) to surface W": {"ang": [2.15, 2.19], "bond_index_ICOBI": [0.39, 0.35]}}, "height_of_its_lowest_N_over_the_outermost_W_ang": 1.29, "its_most_changed_bonds_free_and_adsorbed_ang": {"N–O": [[1.151, 1.483]], "Co–N": [[1.637, 1.879]], "C–O": [[1.141, 1.267], [1.141, 1.247], [1.141, 1.14]]}, "largest_move_in_the_slab_but_for_H_ang": {"W": 0.17}, "shortest_distance_to_its_periodic_images_ang": 5.75}, "parts_of_the_energy_eV": {"straining_the_slab": 0.59, "straining_the_adsorbate": 5.51, "between_its_periodic_images_without_the_slab": 0.0, "joining_the_two_in_those_shapes": -12.24}, "rVV10's_term_within_the_whole_eV": -0.81, "bader_charges_e": {"net_on_the_adsorbate's_atoms": -3.14, "at_its_closest_bonds_before_and_after": {"adsorbate Co (which had bonds to 3 C and 1 N)": [0.78, 0.58], "adsorbate O (which had bonds to 1 C)": [-1.18, -1.17], "adsorbate N (which had bonds to 1 Co and 1 O)": [0.13, -0.86], "adsorbate O (which had bonds to 1 N)": [-0.41, -0.73]}}, "dipole_of_the_free_adsorbate_debye": 0.54, "work_function_clean_and_covered_eV": [4.99, 5.27], "d_band_centre_of_the_clean_site_from_the_fermi_level_eV": {"W": 0.0}, "other_relaxed_structures": [{"binding": "Its Co is bonded to 2 W of the surface; its N is bonded to 3 W of the surface; 2 of its O are each bonded to 2 W of the surface; 2 of its C are each bonded to 3 W of the surface; 1 of its O is bonded to 1 W of the surface.", "closest_bonds": ["adsorbate Co (which had bonds to 3 C and 1 N) to surface W, 2.52 Å", "adsorbate N (which had bonds to 1 Co and 1 O) to surface W, 2.05 Å"], "energy_from_the_same_zero_eV": -6.04}], "structure": {"about": "In Å, from the slab's nearest atom, with z along the outward normal.", "cell_ang": [[10.951, 0.0, 0.0], [-3.65, 10.325, 0.0], [0.0, 0.0, 28.0]], "adsorbate": ["Co 1.23 -0.79 2.10", "C 2.89 -1.51 1.76", "O 3.67 -2.36 2.24", "C 1.13 -0.81 3.87", "O 1.04 -0.86 5.00", "C -0.19 -1.86 1.68", "O -1.28 -2.26 2.19", "N 1.21 0.92 1.32", "O 0.77 2.29 1.67"], "nearest_atoms_of_the_slab": ["W 0.00 0.00 0.00", "W 1.99 2.64 0.04", "W -1.72 -2.57 0.11", "W 1.05 -2.59 0.07", "W 3.85 -2.60 0.07", "W 2.88 0.03 0.17", "W -0.80 2.62 0.10", "W 1.05 5.20 -0.02", "W -2.66 0.04 -0.01", "W 1.05 1.31 -2.14", "W 5.59 0.03 -0.01", "W 6.53 -2.56 0.00", "W -0.77 -5.17 -0.02"]}}, "orbital_levels_from_the_vacuum_eV": {"about": "An empty level within 1.2 eV of the vacuum is left out.", "r²SCAN+rVV10": {"free_adsorbate": {"highest_filled": -6.6, "lowest_empty": -3.25}}}, "runs_below": "They are those on the slab with its adsorbate, and any that ran out of memory. The references' had like inputs, and are left out with their warnings. The first steps were stopped after six on purpose, which the DFT code can call a failure.", "run_times": ["relaxations with a learned potential, and not DFT (73 atoms): 51 s on one shared H100.", "search for poses with the learned potential PET-MAD-S 1.6.0 and D3 (73 atoms): 1,086 s on 16 vCPUs (AMD EPYC).", "r²SCAN+rVV10 first steps from several poses in the DFT code, 3 runs (73 atoms): 1,046 to 2,009 s each on 8 vCPUs (AMD EPYC).", "r²SCAN+rVV10 relaxation, 4 runs (73 atoms): 373 to 947 s each on 8 vCPUs (AMD EPYC, Intel Xeon).", "r²SCAN+rVV10 single point (73 atoms): 1,498 s on 16 vCPUs (Intel Xeon).", "r²SCAN+rVV10 single point (73 atoms): 772 s on 8 vCPUs (AMD EPYC).", "run in the DFT code that needed more memory, 2 runs: 329 to 358 s each on 8 vCPUs (AMD EPYC).", "rev-vdW-DF2 relaxation (73 atoms): 647 s on 8 vCPUs (AMD EPYC).", "rev-vdW-DF2 single point (73 atoms): 160 s on 8 vCPUs (Intel Xeon).", "vdW-DF2 relaxation (73 atoms): 1,680 s on 16 vCPUs (Intel Xeon).", "vdW-DF2 single point (73 atoms): 93 s on 16 vCPUs (Intel Xeon)."]}